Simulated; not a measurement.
{"formula": "Ge", "space_group": "Fd-3m", "property": "a calculation that gave no result", "of": "the optical frequencies, with the atoms that move in each", "method": {"name": "lattice dynamics at Γ, starting from the crystal as relaxed in B3LYP", "program": "our DFT code", "in_general": "The harmonic frequencies at the zone centre of the primitive cell are calculated in the ground state's own method and magnetic order, for a metal or an insulator. They leave out the longitudinal shift, anharmonicity and the rest of the zone, so they can't show that a crystal is stable. Against 15 or more crystals' measurements, r²SCAN's and HSE06's highest frequency was typically 2 or 3% off, more if soft. Our DFT code gives the force constants, or VASP the forces on displaced atoms, from which our own scripts take them. The scripts impose the crystal's symmetry and the acoustic sum rule, and find the modes."}, "notes": ["Its times may leave out other runs that it had begun."], "structure": {"origin_choice": 2, "cell": {"a": 5.768}, "sites": [["Ge", "8a", 0.125, 0.125, 0.125]], "relaxed_in": "B3LYP", "starting_structure": "a measured one from the Crystallography Open Database"}, "notes_on_the_results": {"notes": ["It stopped with an error."]}, "run_times": {"this_calculation": ["Our DFT code, B3LYP DFPT Γ-point phonons with their ground state, stopped by an error (2 atoms, 9×9×9 k-mesh): 9 s on 16 vCPUs (Intel Xeon)."]}}